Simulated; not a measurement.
{"formula": "Ba6SnNb4O18", "space_group": "R-3m", "property": "point defect", "of": {"defect": "O vacancy", "site": ["O", "18h", 0.1634, 0.8366, 0.5313]}, "method": {"name": "HSE06 supercell at one k-point, with the atoms held where r²SCAN left them after a search in PBEsol, and corrected for its size", "program": "VASP 6.6.1, with our DFT code for the band gap and the permittivities, and pydefect 0.10.1 for the correction", "known_error": "Seven anion vacancies' levels were 0.5 eV from measured ones on average."}, "notes": ["In such a compound of Nb, HSE06's gap may be too wide as well as too narrow, and the levels' depths err with it.", "The remaining notes are on the crystal's structure and ground state.", "In a wide-gap oxide of Ti, V, Nb, Ta, Mo or W, the gap in r²SCAN is typically 0 to 15% below the measured edge of absorption, by our tests."], "caution": "Some of these results are doubtful; see the notes after them.", "values": {"host_band_gap_eV": 4.76, "stable_charges": [2, 1, 0], "further_charges_may_be_stable": true, "transition_levels": [{"charges": "+2/+1", "above_valence_band_eV": 3.57, "below_conduction_band_eV": 1.2}, {"charges": "+1/0", "above_valence_band_eV": 4.12, "below_conduction_band_eV": 0.65}]}, "structure": {"cell": {"a": 5.816, "c": 42.607}, "sites": [["Ba", "6c", 0, 0, 0.086], ["Ba", "6c", 0, 0, 0.1864], ["Ba", "6c", 0, 0, 0.3614], ["Sn", "3a", 0, 0, 0], ["Nb", "6c", 0, 0, 0.2762], ["Nb", "6c", 0, 0, 0.4492], ["O", "18h", 0.1635, 0.8365, 0.6944], ["O", "18h", 0.1636, 0.8364, 0.2521], ["O", "18h", 0.1634, 0.8366, 0.5313]], "relaxed_in": "r²SCAN", "starting_structure": "a calculated one from the Materials Cloud three-dimensional crystals database, as copied in the data set Massive Atomic Diversity"}, "ground_state": {"method": "r²SCAN", "program": "our DFT code", "energy_above_hull_meV_per_atom": 0, "magnetic_order": "none"}, "notes_on_the_results": {"notes": ["Charges from +2 to 0 were calculated, in a supercell of 87 atoms whose images lie 10.1 Å apart. There, at one mean-value k-point, away from Γ, VASP relaxed six defect structures with PBEsol, and then, with r²SCAN, the best at each charge that the defect held. A relaxation stops, often at its first step in the second functional, once it is predicted to gain under 4 meV more in the first or 8 meV in the second, and that gain is counted. One that runs out of steps may have up to 50 meV left. The size correction (after Kumagai and Oba) uses a static permittivity of 20 to 37 by axis. Of three sites it is on the one that is lowest at a charge of +2, by 0.87 and 1.02 eV in PBEsol. Its other charges were started only there, and on another site its levels may differ.", "VASP then ran HSE06 on three of the defect's structures and on the perfect cell, with the atoms held. Those are the states that were stable in r²SCAN or might become so, and the hybrid hasn't tested any other charge. The valence-band top is the perfect cell's highest level, moved by r²SCAN's step from its k-point to the true top, and the gap of 4.8 eV is HSE06's by our DFT code. These values leave out spin–orbit coupling, which narrows the ground state's gap by 0.02 eV.", "As the Fermi level rises through the gap, the defect's charge goes from +2 to +1, then 0. (+2/+1) lies 3.57 eV above the valence-band top and 1.20 eV below the conduction-band bottom. (+1/0) lies 4.12 eV above the valence-band top and 0.65 eV below the conduction-band bottom. No negative state was found to be stable in the gap.", "Counting from the valence-band top, the study from r²SCAN's energies, in the same gap, has (+2/+1) at 3.55 eV; (+1/0) at 4.03 eV.", "At a charge of +2, its nearest Nb (at first 1.84 Å away) moves about 0.3 Å outwards. At a charge of +1, with one unpaired electron and 69% of the atoms' spin on one Nb, its nearest Nb (at first 1.84 Å away) moves about 0.2 Å outwards. At a charge of 0, its nearest Nb (at first 1.84 Å away) moves about 0.2 Å outwards.", "At a charge of +2, HSE06 leaves a force of 0.7 eV/Å, net of any in the perfect cell, on an atom, so that state might gain up to some tenths of an eV by relaxing.", "No run was made at a negative charge, since the search stops where PBEsol shows no level of the defect's own for more electrons, so such a state isn't ruled out."]}, "run_times": {"this_property": ["Our DFT code, r²SCAN single point (29 atoms, 32 k-points): 14 s on 4 vCPUs (AMD EPYC).", "Our DFT code, HSE06 single point with band energies (29 atoms, 16 k-points, bands at 5 k-points): 3.0 min on 16 vCPUs (AMD EPYC).", "Our DFT code, r²SCAN single point with band energies (29 atoms, 50 k-points, bands at 4 k-points): 18 s on 4 vCPUs (AMD EPYC).", "Our DFT code, r²SCAN DFPT Γ-point phonons, permittivity and Born charges with their ground state (29 atoms, 32 k-points, further k-points of its own for the field's response): 1.8 min on 16 vCPUs (AMD EPYC).", "pydefect, finite-size charge corrections, 9 runs: 2 to 3 s each on 4 vCPUs (AMD EPYC), summing to 24 s.", "Its runs, timed or not, include those on the perfect crystal, and the semilocal search for the defect's structures."]}}